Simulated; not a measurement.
{"formula": "Na5Nd4Si4O16F", "space_group": "I-4", "property": "point defect", "of": {"defect": "Al on Si's site"}, "method": {"name": "HSE06 supercell at one k-point, with the atoms held where r²SCAN left them after a search in PBEsol, and corrected for its size", "program": "VASP 6.6.1, with our DFT code for the band gap and the permittivities, and pydefect 0.10.1 for the correction"}, "notes": ["Charges from +1 to −1 were calculated, in a supercell of 90 atoms whose images lie 11.8 Å apart. There, at one mean-value k-point, away from Γ, VASP relaxed eight defect structures with PBEsol, and then, with r²SCAN, the best at each charge that the defect held. A relaxation stops, often at its first step in the second functional, once it is predicted to gain under 4 meV more in the first or 8 meV in the second, and that gain is counted. One that runs out of steps may have up to 50 meV left. The size correction (after Kumagai and Oba) uses a static permittivity of 10.3 to 16.3 by axis.", "Only the nearest neighbours are listed, so longer bonds may be left out.", "The remaining notes are on the crystal's structure and ground state.", "Nd is calculated as trivalent, with its 4f electrons held in the core, so their moment and levels are left out. Its PAW file is pslibrary's, regenerated with an added f projector that was set by agreement with VASP.", "The gap in r²SCAN is usually too narrow, but the 4f levels that are left out, above all Pr's and Tb's, can really lie inside a wide gap, and make the real one narrower still."], "caution": "Some of these results are doubtful; see the notes after them.", "values": {"host_band_gap_eV": 6.32, "stable_charges": [0, -1], "transition_levels": [{"charges": "0/-1", "above_valence_band_eV": 1.19, "below_conduction_band_eV": 5.13}]}, "structure": {"cell": {"a": 11.922, "c": 5.483}, "sites": [["Na", "2a", 0, 0, 0], ["Na", "8g", 0.0887, 0.3944, 0.4849], ["Nd", "8g", 0.1171, 0.8159, 0.4788], ["Si", "8g", 0.1016, 0.2476, 0.9905], ["O", "8g", 0.0362, 0.2155, 0.7396], ["O", "8g", 0.0464, 0.184, 0.2231], ["O", "8g", 0.106, 0.3835, 0.0293], ["O", "8g", 0.2021, 0.7697, 0.0532], ["F", "2b", 0, 0, 0.5]], "relaxed_in": "r²SCAN", "starting_structure": "a calculated one from the Materials Project"}, "ground_state": {"method": "r²SCAN", "program": "our DFT code", "energy_above_hull_meV_per_atom": 0, "magnetic_order_without_4f_moments": "none"}, "notes_on_the_results": {"notes": ["VASP then ran HSE06 on two of the defect's structures and on the perfect cell, with the atoms held. Those are the states that were stable in r²SCAN or might become so, and the hybrid hasn't tested any other charge. The valence-band top is the perfect cell's highest level, moved by r²SCAN's step from its k-point to the true top, and the gap of 6.3 eV is HSE06's by our DFT code. The 4f electrons of Nd are held in the core, so any band edge, level or trapping that they would bring is left out.", "As the Fermi level rises through the gap, the defect's charge goes from 0 to −1. (0/−1) lies 1.19 eV above the valence-band top and 5.13 eV below the conduction-band bottom. No positive state was found to be stable in the gap.", "Counting from the valence-band top, the study from r²SCAN's energies, in the same gap, has (0/−1) at 1.33 eV.", "At a charge of −1, it has 4 O at 1.73 to 1.77 Å, where Si had 4 O at 1.63 Å. At a charge of 0, with one unpaired electron and 73% of the atoms' spin on one O, it has 4 O at 1.72 to 1.83 Å, where Si had 4 O at 1.63 Å.", "At a charge of +1 at least one starting structure didn't settle, or rearranged the whole cell, and is left out.", "HSE06 often makes so wide a gap too narrow, by a few tenths of an eV or, in the widest, by over 2 eV, so levels may lie further from one edge or both than is given, and one just inside the true gap may be missed."], "on_the_method": {"known_error": "Only two deep acceptors' levels were checked, which were 0.06 and 0.13 eV deeper than measured."}}, "run_times": {"this_property": ["Our DFT code, r²SCAN single point (30 atoms, 24 k-points): 17 s on 4 vCPUs (AMD EPYC).", "Our DFT code, HSE06 single point with band energies (30 atoms, 24 k-points, bands at 1 k-point): 2.0 min on 16 vCPUs (AMD EPYC).", "Our DFT code, r²SCAN single point with band energies (30 atoms, 81 k-points, bands at 4 k-points): 13 s on 16 vCPUs (AMD EPYC).", "Our DFT code, r²SCAN DFPT Γ-point phonons, permittivity and Born charges with their ground state (30 atoms, 24 k-points): 16 min on 16 vCPUs (AMD EPYC).", "pydefect, finite-size charge corrections, 10 runs: 2 to 3 s each on 4 vCPUs (AMD EPYC), summing to 23 s.", "Its runs, timed or not, include those on the perfect crystal, and the semilocal search for the defect's structures."]}}